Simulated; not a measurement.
{"series": "Core levels after adsorption of oxidants on bare Mo(110)", "what_changes": "the oxidant", "about": "These values are gathered from the members' own records, and the series may have further members that aren't given here. A pair of members is compared in the methods that have both. The methods disagree on it if two put it in opposite orders, each by more than any stated margin, and it's otherwise too close to tell if one is within that margin. Signs are counted likewise. A percentage is null where the mean size is within the margin. Agreement between methods doesn't show that they're right.", "quantities": [{"quantity": "O 1s binding energy from the Fermi level, in eV", "methods_and_checks": ["Plane-wave PAW DFT in VASP 6.6.1, as the difference of total energies with and without a core hole, corrected on a surface for the hole's periodic images. Each functional takes the same structure, which r²SCAN+rVV10 in our DFT code relaxed, mostly from a learned potential's proposal. Each element's binding energies are tied to one measured line, so the functionals' agreement on their size shows little, and it's their changes between members that test them. The runs have a frozen core, and on our test molecules r²SCAN's 2p shifts of Al, Si, P and S were on average 6 to 7% larger than all-electron PySCF's, by up to 0.6 eV, and some metals' were off by as large a share or more. A small shift whose initial- and final-state parts nearly cancel can be off by a larger one. A member with unlike atoms of an element gives the sort that its note names. Unless the quantity names an element, that atom can be of another element from one member to the next, as the one that binds comes first. Outside metals each face has its own zero, its vacuum level, so a change of binding energy between faces includes that of their potentials, and spectra wouldn't show it as it stands. Members can differ in their site and coverage, and their own records have the known errors."], "members": [{"member": "H2O", "note": "1s of O in H2O, bonded to 2 H, and to Mo of the surface", "r²SCAN": 533.64, "RPBE": 533.55, "PBEsol": 533.55}, {"member": "N2O", "note": "1s of O in N2O, bonded to N, and to Mo of the surface", "r²SCAN": 531.0, "RPBE": 531.04, "PBEsol": 531.2}, {"member": "CO2", "note": "1s of O in CO2, bonded to C, and to 2 Mo of the surface", "r²SCAN": 531.0, "RPBE": 531.05, "PBEsol": 531.23}], "agreement": {"margin": 0.1, "all methods": {"on_each_member's_sign": {"agree": 3, "disagree": 0}, "on_each_pair's_order": {"agree": 2, "disagree": 0, "too_close_to_tell": 1}}, "RPBE against r²SCAN": {"on_each_member's_sign": {"agree": 3, "disagree": 0}, "on_each_pair's_order": {"agree": 2, "disagree": 0, "too_close_to_tell": 1}, "mean_difference": 0.0, "mean_absolute_difference_as_percent_of_the_mean_size": 0.0, "mean_absolute_difference_in_changes_between_members_as_percent_of_their_mean_size": 5.3}, "PBEsol against r²SCAN": {"on_each_member's_sign": {"agree": 3, "disagree": 0}, "on_each_pair's_order": {"agree": 2, "disagree": 0, "too_close_to_tell": 1}, "mean_difference": 0.113, "mean_absolute_difference_as_percent_of_the_mean_size": 0.0, "mean_absolute_difference_in_changes_between_members_as_percent_of_their_mean_size": 12.1}}}, {"quantity": "shift of the named atom's line from the free molecule's, in eV", "methods_and_checks": ["Plane-wave PAW DFT in VASP 6.6.1, as the difference of total energies with and without a core hole, corrected on a surface for the hole's periodic images. Each functional takes the same structure, which r²SCAN+rVV10 in our DFT code relaxed, mostly from a learned potential's proposal. Each element's binding energies are tied to one measured line, so the functionals' agreement on their size shows little, and it's their changes between members that test them. The runs have a frozen core, and on our test molecules r²SCAN's 2p shifts of Al, Si, P and S were on average 6 to 7% larger than all-electron PySCF's, by up to 0.6 eV, and some metals' were off by as large a share or more. A small shift whose initial- and final-state parts nearly cancel can be off by a larger one. A member with unlike atoms of an element gives the sort that its note names. Unless the quantity names an element, that atom can be of another element from one member to the next, as the one that binds comes first. Outside metals each face has its own zero, its vacuum level, so a change of binding energy between faces includes that of their potentials, and spectra wouldn't show it as it stands. Members can differ in their site and coverage, and their own records have the known errors."], "members": [{"member": "H2O", "note": "1s of O in H2O, bonded to 2 H, and to Mo of the surface; counted from free H2O's O bonded to 2 H", "r²SCAN": -1.62, "RPBE": -1.91, "PBEsol": -1.61}, {"member": "N2O", "note": "1s of O in N2O, bonded to N, and to Mo of the surface; counted from free N2O's O bonded to N", "r²SCAN": -6.17, "RPBE": -6.16, "PBEsol": -5.89}, {"member": "CO2", "note": "1s of O in CO2, bonded to C, and to 2 Mo of the surface; counted from free CO2's O bonded to C", "r²SCAN": -5.81, "RPBE": -5.76, "PBEsol": -5.45}], "agreement": {"margin": 0.1, "all methods": {"on_each_member's_sign": {"agree": 3, "disagree": 0}, "on_each_pair's_order": {"agree": 3, "disagree": 0}}, "RPBE against r²SCAN": {"on_each_member's_sign": {"agree": 3, "disagree": 0}, "on_each_pair's_order": {"agree": 3, "disagree": 0}, "mean_difference": -0.0767, "mean_absolute_difference_as_percent_of_the_mean_size": 2.6, "mean_absolute_difference_in_changes_between_members_as_percent_of_their_mean_size": 7.5}, "PBEsol against r²SCAN": {"on_each_member's_sign": {"agree": 3, "disagree": 0}, "on_each_pair's_order": {"agree": 3, "disagree": 0}, "mean_difference": 0.217, "mean_absolute_difference_as_percent_of_the_mean_size": 4.8, "mean_absolute_difference_in_changes_between_members_as_percent_of_their_mean_size": 7.7}}}, {"quantity": "shift from the substrate's own line, of a surface atom that the species has changed, in eV", "methods_and_checks": ["Plane-wave PAW DFT in VASP 6.6.1, as the difference of total energies with and without a core hole, corrected on a surface for the hole's periodic images. Each functional takes the same structure, which r²SCAN+rVV10 in our DFT code relaxed, mostly from a learned potential's proposal. Each element's binding energies are tied to one measured line, so the functionals' agreement on their size shows little, and it's their changes between members that test them. The runs have a frozen core, and on our test molecules r²SCAN's 2p shifts of Al, Si, P and S were on average 6 to 7% larger than all-electron PySCF's, by up to 0.6 eV, and some metals' were off by as large a share or more. A small shift whose initial- and final-state parts nearly cancel can be off by a larger one. A member with unlike atoms of an element gives the sort that its note names. Unless the quantity names an element, that atom can be of another element from one member to the next, as the one that binds comes first. Outside metals each face has its own zero, its vacuum level, so a change of binding energy between faces includes that of their potentials, and spectra wouldn't show it as it stands. Members can differ in their site and coverage, and their own records have the known errors."], "members": [{"member": "H2O", "note": "3d5/2 of surface Mo bonded to 10 Mo, and to O of the species", "r²SCAN": -0.01, "RPBE": -0.04, "PBEsol": -0.03}, {"member": "N2O", "note": "3d5/2 of surface Mo bonded to 10 Mo, and to 2 N of the species", "r²SCAN": -0.11, "RPBE": -0.13, "PBEsol": -0.13}, {"member": "CO2", "note": "3d5/2 of surface Mo bonded to 10 Mo, and to C of the species", "r²SCAN": -0.28, "RPBE": -0.29, "PBEsol": -0.3}], "agreement": {"margin": 0.1, "all methods": {"on_each_member's_sign": {"agree": 2, "disagree": 0, "too_close_to_tell": 1}, "on_each_pair's_order": {"agree": 2, "disagree": 0, "too_close_to_tell": 1}}, "RPBE against r²SCAN": {"on_each_member's_sign": {"agree": 2, "disagree": 0, "too_close_to_tell": 1}, "on_each_pair's_order": {"agree": 2, "disagree": 0, "too_close_to_tell": 1}, "mean_difference": -0.02, "mean_absolute_difference_as_percent_of_the_mean_size": 15.0, "mean_absolute_difference_in_changes_between_members_as_percent_of_their_mean_size": 7.4}, "PBEsol against r²SCAN": {"on_each_member's_sign": {"agree": 2, "disagree": 0, "too_close_to_tell": 1}, "on_each_pair's_order": {"agree": 2, "disagree": 0, "too_close_to_tell": 1}, "mean_difference": -0.02, "mean_absolute_difference_as_percent_of_the_mean_size": 15.0, "mean_absolute_difference_in_changes_between_members_as_percent_of_their_mean_size": 0.0}}}]}